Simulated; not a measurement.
{"formula": "SrLaGa4", "space_group": "Immm", "property": "optical response and colour of a metal", "method": {"name": "r²SCAN", "program": "dft", "known_error": "In our tests on 21 metals, its reflectance near 633 nm missed the measured one by 4 percentage points in the median, but by 19 to 28 in copper, TiN and AuAl₂, and in an earlier test by 38 in VN."}, "notes": ["The spectrum is that of independent particles, without local fields or spin–orbit coupling. The free electrons' damping isn't calculated, but taken as 0.1 eV. The transitions between bands are smeared by 0.1 eV, and their lifetimes, which would smooth peaks and dips, are left out.", "A reflectance is a flat surface's at normal incidence, and the colour is that of its mirror reflection in daylight. They and ε are means over polarisations. The film is free-standing and has that mean ε, and the sunlight is AM1.5G. The sphere is far smaller than the wavelength, and a value for a range is a mean over photon energy. The dip is the lowest clear local minimum from 390 to 750 nm, and its place is only rough.", "r²SCAN misplaces the f levels of La, so the transitions from or to them are unreliable.", "The lowest plasmon is taken as the first energy at which ε₁ rises through zero with an ε₂ under 2, or under 5 if that zero is sharp. The strongest peak of energy loss can lie far higher. Over 8 eV ε₁ often grazes zero, so the plasmon can be many eV wide, and another zero could have counted. Its energy hasn't been tested against measurement."], "values": {"unscreened_plasma_energy_of_free_electrons_eV": 2.59, "least_unscreened_plasma_energy_over_polarisations_eV": 1.74, "polarisation_of_plasmon_and_onset": "along a", "lowest_plasmon_eV": 12.28, "interband_onset_eV": null, "reflectance_percent": {"450 nm": 47, "550 nm": 40, "633 nm": 45, "650 nm": 47}, "permittivity_at_633_nm": {"ε1": 0.36, "ε2": 13}, "dip_in_reflectance": {"wavelength_nm": 540, "reflectance_percent": 40}, "interband_ε2": {"0.5 eV": 27, "0.75 eV": 40, "1 eV": 31, "1.25 eV": 26, "1.5 eV": 21, "2 eV": 12, "3 eV": 13, "5 eV": 7.7}, "colour_CIELAB": {"L*": 71, "a*": 5, "b*": -5, "C*": 7}, "sunlight_absorbed_by_an_opaque_piece_percent": 49, "daylight_through_a_10_nm_film_percent": 35, "width_of_hyperbolic_range_eV": 0.0, "absorption_of_a_small_sphere_in_water_um2_per_um3": {"400 to 700 nm": 16, "700 to 1350 nm": 6.0}, "mean_interband_ε2_from_800_to_2500_nm": 30}, "structure": {"cell": {"a": 4.302, "b": 7.451, "c": 9.238}, "sites": [["Sr", "2a", 0, 0, 0], ["La", "2c", 0.5, 0.5, 0], ["Ga", "8l", 0, 0.3322, 0.2406]], "relaxed_in": "r²SCAN", "starting_structure": "a calculated one from the Alexandria database"}, "ground_state": {"method": "r²SCAN", "program": "dft", "energy_above_hull_meV_per_atom": 13, "magnetic_order": "none"}, "notes_on_the_results": {"notes": ["The free electrons' plasma energy is 2.59 eV (3.2 along a, 2.6 along b and 1.7 along c). The plasmon is given for light polarised along a, where the crystal conducts best. That polarisation's ε₁ first rises through zero at 0.58 eV, but with an ε₂ of 29 that is too damped to count as a plasmon. The lowest zero that is sharp, or has little loss, is the plasmon at 12.28 eV.", "Up to 8 eV, the mean ε₂ of the transitions between bands has local peaks of 44 at 0.7 eV and 15 at 2.7 eV. For light polarised along a, the ε₂ of the transitions between bands is already over 1 at 0.3 eV, the lowest energy that is looked at, so no onset is given. A clear window, in which it stays under 1 just above the plasmon, is looked for only where the plasmon lies under 5 eV.", "At 633 nm, by axis, ε is −0.76 + 15i along a, −1.2 + 14i along b and 3.1 + 9.3i along c. Depending on the polarisation, it reflects 50% along a, 50% along b and 36% along c, a contrast of 14 points.", "The absorption of a small sphere of it in water has no strong, clear peak between 0.5 and 5 eV, but rises to 67 μm² per μm³ by 5 eV. The sphere's plasmon needs ε₁ near −3.5 and a small ε₂.", "From 2.68 eV to 5.11 eV, ε₁ is negative for one polarisation and positive for another, and that is the widest of several such stretches. But to count as hyperbolic it has to be larger in size than ε₂ in both, and no such range is 0.05 eV wide. Within that stretch it comes nearest at 4.00 eV, where ε is −3.1 + 10i along a, 0.97 + 9.8i along b and 4.0 + 9.4i along c."]}, "run_times": {"this_property": ["r²SCAN single point with independent-particle optics (6 atoms, 432 k-points, 216-point k-mesh for the optics, 96 bands, k·p interpolation between the k-points): 54 s on 4 vCPUs (AMD EPYC)."]}}